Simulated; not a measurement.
{"formula": "Cs3RbMn2Br9", "space_group": "P-3m1", "property": "magnetic ground state among collinear orders", "method": {"name": "r²SCAN+U+rVV10 (U = 1.7 eV on Mn)", "program": "dft", "known_error": "On oxides and halides with a U in our tests, it told rightly whether a magnet has a net moment or is an antiferromagnet in 158 of 184, missed measured ordered moments by 0.3 μB on average, and gave an order to 10 of 11 that really have none. Its competing phases and elements may have used any of our builds. Put on one zero, their energies agreed within 0.13 meV per atom in nine of ten, but about one magnetic run in fifty ended in another state."}, "notes": ["The moments are spins alone, and a site's is that within a sphere whose radius is about 0.4 of its atom's shortest bond.", "A label such as Br1 counts that element's sites, in the structure's order.", "The polarisation is averaged over about 0.1 eV."], "caution": "Some of these results are doubtful; see the notes after them.", "values": {"magnetic_order": "ferromagnetic", "kind_of_order_is_decided_in_this_method": false, "net_moment_μB_per_formula_unit": 9.0, "magnetisation_T": 0.2, "site_moments_μB": {"Mn": 4.31, "Br1": -0.04}, "spin_polarisation_at_fermi_level_percent": 100, "whole_band_gap_of_the_insulating_spin_eV": 3.9, "list_of_orders": [{"order": "parallel spins", "energy_meV_per_magnetic_atom": 0}, {"order": "spins opposed in none of the Mn–Mn pairs at 5.47 Å and all at 8.64 Å", "energy_meV_per_magnetic_atom": 0.9}, {"order": "spins opposed in 1/6 of the Mn–Mn pairs at 5.47 Å and 1/3 at 8.64 Å", "energy_meV_per_magnetic_atom": 29}, {"order": "spins opposed in 1/3 of the Mn–Mn pairs at 5.47 Å and 2/3 at 8.64 Å", "energy_meV_per_magnetic_atom": 63}, {"order": "spins opposed in all of the Mn–Mn pairs at 5.47 Å and all at 8.64 Å", "energy_meV_per_magnetic_atom": 141}]}, "structure": {"cell": {"a": 7.618, "c": 10.686}, "sites": [["Cs", "1a", 0, 0, 0], ["Cs", "2d", "1/3", "2/3", 0.2829], ["Rb", "1b", 0, 0, 0.5], ["Mn", "2d", "1/3", "2/3", 0.8482], ["Br", "3e", 0.5, 0, 0], ["Br", "6i", 0.1716, 0.8284, 0.7182]], "relaxed_in": "r²SCAN+U+rVV10 (U = 1.7 eV on Mn)", "starting_structure": "a calculated one from the Alexandria database"}, "ground_state": {"method": "r²SCAN+U+rVV10", "program": "dft", "energy_above_hull_meV_per_atom": 55}, "notes_on_the_results": {"notes": ["By their coarse meshes of k-points, the list's energies can be several meV off.", "The magnetic order is undecided, since the lowest states are too close to rank with confidence. One of them has opposed spins and no net moment, and the values are for another. The pairs that Br bridges at over 140° are Mn–Br–Mn at 5.47 Å (180°).", "This is the lowest state found from nine collinear starts. The list's distances and energies, per Mn, are from rougher runs with fewer k-points, on the structure relaxed from parallel spins. With the full k-points, and relaxed only where that promised a gain, the best other state lies 1.0 meV per Mn higher. The list leaves out further states, from +67 up.", "The electrons with a U may settle in several states, and this is the lowest that a search found in this cell.", "The ground state's Fermi level lies about 0.2 eV below a gap of about 3.1 eV, with 1 hole between them for every 15 atoms. It is a half-metal, with its gap in the minority spin.", "The crystal comes out as a metal with its U, which suits insulators: a U favours moments, and an order of charges or orbitals that would open a gap can be missed."]}}